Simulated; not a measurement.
{"formula": "ZnSO4·4H2O", "space_group": "P2_1/c", "property": "electric field gradients and quadrupole couplings", "method": {"name": "r²SCAN+rVV10", "program": "dft", "known_error": "In our tests on 74 crystals, 83 quadrupole couplings of various elements lay typically 10% from the measured ones, and within 25% four times in five, though small ones can be far off."}, "notes": ["The gradients are for atoms at rest. Vzz is the tensor's principal value of largest size. A coupling is the size of eQVzz/h, for the isotope's tabulated quadrupole moment Q (Stone, IAEA, INDC(NDS)-0833, 2021). A site's number counts its element's sites in the structure's order.", "Our tests had no ²H. Where water or a CH₃, NH₃ or NH₄ group turns, a measured coupling is an average, and can be far smaller.", "The remaining notes are on the crystal's structure and ground state.", "In a crystal of molecules, the gap in r²SCAN+rVV10 was typically 35 to 45% narrower than by G₀W₀ in our tests."], "caution": "Some of these results are doubtful; see the notes after them.", "structure": {"cell": {"a": 5.807, "b": 13.381, "c": 9.78, "beta": 126.98}, "sites": [["Zn", "4e", 0.1508, 0.1032, 0.2215], ["H", "4e", 0.033, 0.7371, 0.7136], ["H", "4e", 0.1042, 0.087, 0.4757], ["H", "4e", 0.1328, 0.5176, 0.1742], ["H", "4e", 0.1391, 0.1928, 0.7222], ["H", "4e", 0.3382, 0.683, 0.0421], ["H", "4e", 0.359, 0.0838, 0.0448], ["H", "4e", 0.3622, 0.5957, 0.9427], ["H", "4e", 0.4869, 0.1804, 0.1589], ["S", "4e", 0.3718, 0.6094, 0.6759], ["O", "4e", 0.0191, 0.5783, 0.1484], ["O", "4e", 0.0285, 0.2493, 0.2149], ["O", "4e", 0.2369, 0.5519, 0.7413], ["O", "4e", 0.264, 0.5713, 0.5045], ["O", "4e", 0.3122, 0.1409, 0.0852], ["O", "4e", 0.3068, 0.716, 0.6712], ["O", "4e", 0.3095, 0.0942, 0.7066], ["O", "4e", 0.4323, 0.6196, 0.0565]], "relaxed_in": "r²SCAN+rVV10", "starting_structure": "a measured one from the Crystallography Open Database"}, "values": {"sites": {"Zn": {"Vzz_1e21_V_per_m2": -1.06, "asymmetry": 0.89, "Vzz_axis": "at 27° to its shortest bond (to O)", "isotope": "67Zn", "quadrupole_coupling_size_MHz": 3.12, "highest_NQR_line_MHz": 0.841}, "H1": {"Vzz_1e21_V_per_m2": 3.67, "asymmetry": 0.12, "isotope": "2H", "quadrupole_coupling_size_MHz": 0.253, "highest_NQR_line_MHz": 0.198}, "H2": {"Vzz_1e21_V_per_m2": 3.57, "asymmetry": 0.14, "isotope": "2H", "quadrupole_coupling_size_MHz": 0.247, "highest_NQR_line_MHz": 0.193}, "H3": {"Vzz_1e21_V_per_m2": 3.39, "asymmetry": 0.14, "isotope": "2H", "quadrupole_coupling_size_MHz": 0.234, "highest_NQR_line_MHz": 0.184}, "H4": {"Vzz_1e21_V_per_m2": 3.32, "asymmetry": 0.11, "isotope": "2H", "quadrupole_coupling_size_MHz": 0.23, "highest_NQR_line_MHz": 0.179}, "H5": {"Vzz_1e21_V_per_m2": 3.76, "asymmetry": 0.1, "isotope": "2H", "quadrupole_coupling_size_MHz": 0.259, "highest_NQR_line_MHz": 0.201}, "H6": {"Vzz_1e21_V_per_m2": 3.93, "asymmetry": 0.09, "isotope": "2H", "quadrupole_coupling_size_MHz": 0.272, "highest_NQR_line_MHz": 0.21}, "H7": {"Vzz_1e21_V_per_m2": 3.4, "asymmetry": 0.13, "isotope": "2H", "quadrupole_coupling_size_MHz": 0.235, "highest_NQR_line_MHz": 0.184}, "H8": {"Vzz_1e21_V_per_m2": 3.77, "asymmetry": 0.1, "isotope": "2H", "quadrupole_coupling_size_MHz": 0.261, "highest_NQR_line_MHz": 0.202}, "S": {"Vzz_1e21_V_per_m2": -1.07, "asymmetry": 0.71, "isotope": "33S", "quadrupole_coupling_size_MHz": 1.79, "highest_NQR_line_MHz": 0.969}, "O1": {"Vzz_1e21_V_per_m2": -14.0, "asymmetry": 0.69, "isotope": "17O", "quadrupole_coupling_size_MHz": 8.65, "highest_NQR_line_MHz": 2.41}, "O2": {"Vzz_1e21_V_per_m2": -13.7, "asymmetry": 0.69, "isotope": "17O", "quadrupole_coupling_size_MHz": 8.45, "highest_NQR_line_MHz": 2.35}, "O3": {"Vzz_1e21_V_per_m2": 13.7, "asymmetry": 0.25, "isotope": "17O", "quadrupole_coupling_size_MHz": 8.45, "highest_NQR_line_MHz": 2.5}, "O4": {"Vzz_1e21_V_per_m2": 13.5, "asymmetry": 0.22, "isotope": "17O", "quadrupole_coupling_size_MHz": 8.38, "highest_NQR_line_MHz": 2.49}, "O5": {"Vzz_1e21_V_per_m2": -13.9, "asymmetry": 0.76, "isotope": "17O", "quadrupole_coupling_size_MHz": 8.6, "highest_NQR_line_MHz": 2.37}, "O6": {"Vzz_1e21_V_per_m2": 13.3, "asymmetry": 0.08, "isotope": "17O", "quadrupole_coupling_size_MHz": 8.25, "highest_NQR_line_MHz": 2.47}, "O7": {"Vzz_1e21_V_per_m2": 13.5, "asymmetry": 0.06, "isotope": "17O", "quadrupole_coupling_size_MHz": 8.33, "highest_NQR_line_MHz": 2.5}, "O8": {"Vzz_1e21_V_per_m2": -14.1, "asymmetry": 0.68, "isotope": "17O", "quadrupole_coupling_size_MHz": 8.74, "highest_NQR_line_MHz": 2.44}}}, "ground_state": {"method": "r²SCAN+rVV10", "program": "dft", "energy_above_hull_meV_per_atom": 0, "magnetic_order": "none"}, "notes_on_the_results": {"notes": ["Where the asymmetry is near 1, Vzz's sign and axis say little."]}, "run_times": {"this_property": ["r²SCAN+rVV10 single point with electric field gradients (72 atoms, 80 k-points): 59 s on 16 vCPUs (Intel Xeon)."]}}